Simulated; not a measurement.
{"material": "amorphous SiO₂/largely crystalline HfO₂ with an oxide layer of 50% Ce and 50% Li", "family": "dipole layers between amorphous silica and largely crystalline hafnia", "design": {"dopant": "Li", "codopant": "Ce", "share": 50}, "added_cations_1e14_per_cm2": {"Ce": 3.63, "Li": 3.63}, "method": "Learned potentials made this structure. NEP89 quenched the two films, and PET-MAD relaxed them, and then, with every mass set to 25 u, melted the middle of the stack at 5000 K, held it at 3200 K for 4.5 ps, cooled it to 1400 K in 9 ps and then to 100 K, and relaxed it. r²SCAN at 500 eV (PAW, Γ point, dipole correction) then relaxed it for up to 12 steps, towards 0.12 eV/Å. Atoms tagged 0 stayed where the potentials put them, and those tagged 2 moved as one body. The undoped stacks' and crystalline oxides' values were calculated beforehand in the DFT code, with the same PAW files. A threshold shift is the vacuum step of a blank, which is the same stack with a layer of HfO₂, less this stack's.", "check_against_measurements": "This method missed its check: for six elements, differences between mean shifts were 0.32 V off, where 0.25 was allowed and predicting no change gives 0.44. That supports a large change's direction, and not its size. The other quantities are unchecked. No measured shift was compared for Ce. No measured shift was compared for Li.", "limits": "There is no silicon channel, gate metal or fixed charge, and the layer was put at the interface by hand. The potentials have no explicit long-range electrostatics. PET-MAD's energies favour large dipoles more than r²SCAN's do, so it probably exaggerates differences between layers. The slab's free faces can set its gap. The melt's height is fixed by an assumed volume for each oxide, which the added thickness mostly repeats.", "note": "This is one small glass. Its step scatters from glass to glass by 0.6 to 1.2 V, depending on the layer, so only the mean of many is a prediction. A state's shares are as the DFT code divides it among the atoms, and another division would give other shares.", "zero_of_the_shifts": "The blank only adds HfO₂ to HfO₂, which should shift nothing, yet its vacuum step lies 0.26 ± 0.05 V from that of the stack with no layer, for an unknown cause. So the zero of these shifts is unsure by about that much, and those from the blank were mostly more negative than the measured ones.", "threshold_shift_of_all_cells_V": {"mean": -0.729, "standard_error": 0.064, "cells": 121, "mean_from_the_stack_with_no_layer": -0.467}, "r2SCAN": {"vacuum_step_hafnia_less_silica_eV": -0.451, "slab_gap_eV": 1.439, "highest_filled_state_shares": {"O": 0.95, "Si": 0.0, "Hf": 0.05, "Li": 0.0, "Ce": 0.0}, "lowest_empty_state_shares": {"O": 0.04, "Si": 0.0, "Hf": 0.0, "Li": 0.0, "Ce": 0.96}, "threshold_shift_V": -0.283, "largest_force_left_eV_per_angstrom": 0.252, "dopants": {"Ce": {"effective_coordination_number": 5.21, "oxygen_bond_angstrom": 2.204, "share_of_its_oxygens_on_Si": 0.26, "share_of_its_oxygens_on_Hf": 0.68}, "Li": {"effective_coordination_number": 3.03, "oxygen_bond_angstrom": 1.965, "share_of_its_oxygens_on_Si": 0.6, "share_of_its_oxygens_on_Hf": 0.5}}, "Si_O_Si_bridges": 43, "oxygens_on_one_Si": 10, "O_O_bonds": 0}, "structure_from_the_learned_potentials": {"cell_angstrom": [10.5, 10.5, 28.0], "elements": "O O Si O O O O O O O Si O O O Si Si O O Si Si O O Si Si O O Si O Si Si O Si Si Si Si Si O Si Si O Si O Si O O O O O Si O O O O O O Si O O O O O O O Si O O Si O O O O O O Hf Hf Hf O O O Hf O O O O O Hf O O O Hf Hf Hf O O O Hf O O O O O Hf O O O O O O O Hf O O O O Hf O Hf O O Hf Hf O O O Hf O O O O O Hf O Hf Hf Hf Hf O Hf O O O Hf O Hf O O O O Li O Ce Ce O Li O O Li Ce Ce O O Li", "tags": "101000101101001011110110100000111000111111111010111100001000001000010111221122212111221111121222212112122121221211111212211122222221111211122221111111111111111111", "positions_angstrom": [[8.556, 9.177, 9.874], [10.096, 2.97, 6.024], [0.965, 9.658, 11.248], [10.276, 7.886, 8.147], [8.275, 9.634, 7.503], [0.673, 5.413, 7.265], [8.784, 4.691, 13.203], [6.567, 9.819, 5.358], [0.903, 6.19, 9.654], [2.023, 10.284, 12.302], [7.968, 6.648, 6.372], [4.567, 6.789, 11.85], [10.433, 0.871, 7.568], [6.603, 4.826, 8.365], [7.43, 2.35, 15.447], [10.237, 1.318, 6.013], [5.102, 0.324, 13.006], [6.099, 2.47, 14.577], [9.101, 3.205, 9.92], [1.295, 6.444, 11.184], [8.426, 7.992, 5.517], [4.717, 0.601, 10.342], [4.126, 5.216, 11.673], [3.906, 7.888, 7.923], [2.565, 5.441, 11.324], [9.047, 0.356, 5.389], [1.273, 0.52, 8.399], [5.052, 3.951, 6.543], [8.095, 9.594, 5.891], [8.754, 8.41, 8.455], [5.109, 4.557, 10.553], [5.323, 7.619, 10.675], [3.658, 1.822, 9.95], [2.573, 0.771, 5.859], [4.541, 2.48, 6.994], [5.128, 10.182, 6.024], [1.28, 8.048, 11.428], [8.145, 5.291, 14.595], [8.673, 0.122, 10.684], [8.274, 3.821, 15.473], [6.546, 5.018, 9.947], [8.312, 0.988, 15.311], [5.695, 0.024, 11.531], [3.361, 2.541, 11.367], [0.251, 5.913, 12.301], [2.347, 10.496, 7.295], [5.868, 8.932, 11.362], [4.578, 6.407, 7.774], [10.239, 4.359, 12.584], [0.76, 3.443, 13.382], [6.569, 6.63, 10.257], [10.183, 3.606, 11.086], [7.896, 7.128, 7.942], [5.435, 1.147, 6.706], [3.135, 2.264, 6.198], [9.962, 4.317, 6.986], [9.002, 1.56, 9.932], [4.354, 2.448, 8.6], [2.32, 7.533, 7.684], [6.473, 6.124, 6.015], [8.878, 5.3, 6.262], [1.109, 0.936, 5.178], [4.287, 8.139, 9.497], [0.96, 6.769, 8.159], [9.624, 3.639, 8.433], [4.681, 8.892, 6.909], [5.628, 5.337, 7.166], [2.098, 1.612, 9.323], [3.78, 10.468, 5.1], [7.273, 0.487, 11.412], [4.343, 4.462, 13.062], [1.004, 9.932, 9.614], [5.74, 5.723, 20.89], [6.995, 2.221, 22.471], [8.65, 3.992, 17.694], [0.705, 9.247, 18.722], [8.463, 5.726, 21.076], [5.741, 2.222, 20.889], [5.703, 0.473, 22.846], [3.359, 7.763, 17.304], [5.701, 7.478, 22.845], [3.214, 3.667, 15.252], [9.829, 0.445, 19.189], [0.402, 9.083, 14.396], [0.448, 3.974, 22.838], [9.579, 7.474, 21.364], [5.238, 7.133, 16.562], [7.164, 3.856, 19.039], [8.943, 6.554, 15.204], [3.2, 0.548, 17.411], [8.593, 0.431, 17.434], [6.997, 9.22, 22.471], [4.531, 7.665, 19.1], [3.215, 2.224, 21.085], [5.743, 9.219, 20.888], [9.577, 3.974, 21.363], [0.449, 0.473, 22.838], [1.903, 7.559, 18.842], [8.465, 9.223, 21.077], [7.134, 0.481, 18.868], [3.451, 8.011, 14.883], [4.327, 7.476, 21.376], [9.954, 10.251, 11.665], [8.144, 7.472, 22.894], [2.889, 3.974, 22.898], [2.729, 5.808, 17.124], [5.701, 3.976, 22.846], [1.856, 0.472, 18.96], [8.142, 3.974, 22.89], [1.74, 9.223, 22.471], [9.892, 3.938, 19.293], [0.447, 7.474, 22.838], [5.156, 4.58, 16.776], [10.086, 5.643, 17.372], [5.884, 2.208, 18.771], [9.807, 9.242, 17.227], [0.697, 2.217, 18.771], [0.491, 5.718, 20.882], [4.659, 9.556, 17.106], [1.741, 5.722, 22.47], [6.996, 5.724, 22.471], [9.878, 7.484, 19.169], [4.57, 0.464, 19.239], [7.302, 9.242, 16.939], [9.578, 0.475, 21.365], [3.213, 9.226, 21.085], [2.888, 0.474, 22.9], [3.213, 5.725, 21.084], [0.488, 2.222, 20.883], [8.144, 0.472, 22.893], [4.329, 0.475, 21.376], [7.225, 7.621, 18.857], [8.715, 7.399, 17.42], [2.228, 9.507, 14.238], [5.98, 9.267, 18.711], [4.329, 3.976, 21.374], [7.22, 2.283, 17.089], [3.327, 3.763, 17.389], [9.766, 2.225, 17.339], [0.49, 9.219, 20.883], [8.461, 2.223, 21.077], [1.742, 2.223, 22.47], [2.887, 7.474, 22.898], [0.926, 5.768, 18.8], [3.084, 0.614, 15.12], [7.766, 4.033, 10.397], [2.051, 9.314, 17.0], [4.521, 3.865, 19.204], [1.476, 2.682, 11.626], [7.594, 5.689, 17.249], [5.898, 9.132, 15.084], [4.083, 2.253, 13.765], [4.547, 2.065, 17.251], [1.291, 3.108, 15.15], [7.437, 8.965, 14.088], [6.594, 5.662, 14.368], [10.176, 7.404, 14.13], [5.902, 5.764, 18.546], [4.59, 5.642, 15.04], [1.87, 3.976, 18.876], [1.946, 2.208, 17.09], [9.185, 10.025, 14.226]]}, "structure_after_r2SCAN": {"cell_angstrom": [10.5, 10.5, 28.0], "elements": "O O Si O O O O O O O Si O O O Si Si O O Si Si O O Si Si O O Si O Si Si O Si Si Si Si Si O Si Si O Si O Si O O O O O Si O O O O O O Si O O O O O O O Si O O Si O O O O O O Hf Hf Hf O O O Hf O O O O O Hf O O O Hf Hf Hf O O O Hf O O O O O Hf O O O O O O O Hf O O O O Hf O Hf O O Hf Hf O O O Hf O O O O O Hf O Hf Hf Hf Hf O Hf O O O Hf O Hf O O O O Li O Ce Ce O Li O O Li Ce Ce O O Li", "tags": "101000101101001011110110100000111000111111111010111100001000001000010111221122212111221111121222212112122121221211111212211122222221111211122221111111111111111111", "positions_angstrom": [[8.535, 9.162, 9.87], [10.096, 2.97, 6.024], [0.956, 9.72, 11.235], [10.276, 7.886, 8.147], [8.275, 9.634, 7.503], [0.673, 5.413, 7.265], [8.474, 5.003, 12.873], [6.567, 9.819, 5.358], [0.991, 6.206, 9.649], [2.012, 10.384, 12.246], [7.968, 6.648, 6.372], [4.407, 6.776, 11.746], [10.433, 0.871, 7.568], [6.603, 4.826, 8.365], [7.398, 2.566, 15.028], [10.237, 1.318, 6.013], [5.141, 0.262, 13.024], [6.103, 2.625, 14.118], [9.014, 3.207, 9.883], [1.242, 6.507, 11.198], [8.426, 7.992, 5.517], [4.637, 0.612, 10.386], [4.019, 5.181, 11.562], [3.906, 7.888, 7.923], [2.41, 5.39, 11.49], [9.047, 0.356, 5.389], [1.273, 0.52, 8.399], [5.052, 3.951, 6.543], [8.095, 9.594, 5.891], [8.754, 8.41, 8.455], [4.938, 4.605, 10.355], [5.282, 7.602, 10.662], [3.613, 1.842, 9.934], [2.573, 0.771, 5.859], [4.541, 2.48, 6.994], [5.128, 10.182, 6.024], [1.298, 8.11, 11.411], [7.873, 5.606, 14.276], [8.639, 0.133, 10.628], [8.063, 4.12, 15.104], [6.466, 4.992, 9.936], [8.361, 1.276, 14.864], [5.657, 0.007, 11.52], [3.298, 2.631, 11.311], [0.059, 6.072, 12.188], [2.347, 10.496, 7.295], [5.814, 8.893, 11.418], [4.578, 6.407, 7.774], [9.98, 4.552, 12.477], [0.411, 3.64, 13.369], [6.532, 6.595, 10.303], [10.058, 3.73, 11.018], [7.896, 7.128, 7.942], [5.435, 1.147, 6.706], [3.135, 2.264, 6.198], [9.962, 4.317, 6.986], [8.978, 1.567, 9.887], [4.354, 2.448, 8.6], [2.32, 7.533, 7.684], [6.473, 6.124, 6.015], [8.878, 5.3, 6.262], [1.109, 0.936, 5.178], [4.313, 8.184, 9.47], [0.96, 6.769, 8.159], [9.624, 3.639, 8.433], [4.681, 8.892, 6.909], [5.628, 5.337, 7.166], [2.079, 1.634, 9.29], [3.78, 10.468, 5.1], [7.209, 0.491, 11.293], [4.463, 4.445, 12.896], [0.986, 9.942, 9.598], [5.649, 5.899, 20.466], [6.904, 2.397, 22.048], [8.564, 4.178, 17.299], [0.597, 9.43, 18.32], [8.372, 5.901, 20.653], [5.65, 2.398, 20.466], [5.612, 0.648, 22.423], [3.26, 7.95, 16.908], [5.61, 7.654, 22.422], [3.014, 3.823, 14.922], [9.728, 0.647, 18.748], [0.197, 9.308, 14.109], [0.357, 4.15, 22.414], [9.488, 7.65, 20.941], [5.142, 7.273, 16.189], [7.072, 4.002, 18.617], [8.697, 6.851, 14.912], [3.152, 0.701, 17.061], [8.523, 0.619, 16.976], [6.906, 9.396, 22.048], [4.447, 7.824, 18.701], [3.124, 2.4, 20.662], [5.653, 9.395, 20.464], [9.487, 4.15, 20.94], [0.358, 0.649, 22.415], [1.807, 7.767, 18.407], [8.374, 9.399, 20.654], [7.045, 0.63, 18.379], [3.136, 7.93, 14.654], [4.236, 7.652, 20.952], [9.921, 10.304, 11.616], [8.054, 7.648, 22.471], [2.799, 4.15, 22.474], [2.678, 5.946, 16.802], [5.611, 4.152, 22.423], [1.768, 0.606, 18.575], [8.052, 4.15, 22.466], [1.649, 9.398, 22.048], [9.804, 4.12, 18.876], [0.357, 7.649, 22.415], [5.043, 4.73, 16.337], [10.019, 5.809, 16.952], [5.816, 2.37, 18.341], [9.702, 9.416, 16.84], [0.59, 2.382, 18.376], [0.4, 5.894, 20.458], [4.542, 9.678, 16.696], [1.65, 5.897, 22.046], [6.906, 5.9, 22.047], [9.811, 7.641, 18.768], [4.489, 0.65, 18.809], [7.227, 9.387, 16.41], [9.487, 0.65, 20.942], [3.122, 9.402, 20.662], [2.798, 0.65, 22.477], [3.123, 5.901, 20.66], [0.397, 2.398, 20.46], [8.053, 0.648, 22.469], [4.238, 0.65, 20.953], [7.139, 7.84, 18.42], [8.653, 7.564, 17.04], [2.031, 9.587, 14.216], [5.874, 9.429, 18.269], [4.239, 4.152, 20.951], [7.147, 2.441, 16.651], [3.218, 3.911, 17.048], [9.694, 2.428, 16.901], [0.399, 9.395, 20.46], [8.37, 2.399, 20.654], [1.651, 2.399, 22.046], [2.796, 7.65, 22.475], [0.853, 5.945, 18.392], [2.916, 0.827, 14.847], [7.62, 3.929, 10.37], [1.925, 9.511, 16.515], [4.441, 4.012, 18.783], [1.4, 3.036, 11.626], [7.506, 5.87, 16.904], [6.248, 8.76, 14.54], [4.05, 2.263, 13.646], [4.476, 2.228, 16.794], [1.103, 3.109, 14.988], [7.809, 9.123, 13.566], [6.395, 6.214, 14.012], [9.506, 7.95, 13.629], [5.793, 5.937, 18.145], [4.27, 5.794, 14.715], [1.774, 4.144, 18.518], [1.865, 2.358, 16.765], [9.216, 10.471, 13.735]]}, "run_times": ["melt and quench of 2 cells with the learned potential PET-MAD, 64 runs (162 atoms): 2,129 to 5,358 s each on 4 vCPUs (AMD EPYC, Intel Xeon).", "r²SCAN relaxation, 128 runs (162 atoms): 332 to 5,263 s each on 16 vCPUs (AMD EPYC, Intel Xeon).", "HSE06 single point, 4 runs (162 atoms): 456 to 1,578 s each on 16 vCPUs (AMD EPYC, Intel Xeon)."]}